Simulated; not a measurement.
{"fragment": "OSiO", "formula": "SiO2", "face": "Ru(0001)", "about": "Part of a survey of atoms and small clusters of C, B, Si and P, some with N or O, which a precursor or co-reactant might leave in the thermal atomic layer deposition of Ru on itself. The slab was cut from the crystal at rev-vdW-DF2's lattice (a = 2.711, c = 4.276 Å), and is 6.4 Å thick, with its lowest 50% of atoms held. In rev-vdW-DF2's tests of this slab with Cl, CO and an adatom, a finer k-mesh than the energies' moved an energy of adsorption by up to 0.01 eV (0.5%), a wider cell (where the site was the same) by 0.01 eV (0.6%), and more held layers by 0.07 eV (3.3%), where the percentages are of those energies' mean size.", "method": "Plane-wave PAW DFT. rev-vdW-DF2 made the structures and vibrations, from starts that learned potentials proposed, and r²SCAN+rVV10, optB88-vdW and RPBE are single points on those structures. optB88-vdW is close kin to rev-vdW-DF2, so their agreement shows little, and RPBE has no dispersion, so it binds large fragments too weakly. A star marks what is adsorbed. Each fragment is alone in its cell on a clean face, where a film that grows is crowded and rough. Energies are electronic, with no zero-point energy unless they say so. The slab is Ru64, with its lowest 32 atoms held, in a cell of 1.02 nm² by 22.5 Å, with a dipole correction. Its k-mesh is 2×2 shifted for structures and 3×3 shifted for energies, which are extrapolated from a Gaussian smearing of 0.2 eV. Each energy had a search for lower electronic states. rev-vdW-DF2's also tested for a magnet, and the other methods have spin only where it found one. Free molecules and solids were relaxed in rev-vdW-DF2 too, in cells and meshes of their own, and each method has one cutoff for them and the slab. Atoms count as bonded within 1.22 times the sum of their covalent radii plus 0.1 Å, and hollows of different stacking aren't told apart. Wavenumbers are with the slab held still, so by the reduced mass the stretch of a bond to one of its atoms is too low, by up to about half where that atom is much the lighter.", "search": "The learned potential PET-MAD relaxed 112 starts, which were made by docking it at random sites. It then tried 64 changes to the lowest. Another learned potential relaxed 144 more starts. DFT relaxed 2 of the proposed structures.", "known_errors": ["Against 9 binding energies of H, O and small molecules on Ru, Rh and Ir, derived from measurements, the mean absolute error was 0.33 eV (29% of the mean size) in rev-vdW-DF2, 0.49 (43%) in r²SCAN+rVV10, 0.33 (29%) in optB88-vdW and 0.29 (25%) in RPBE. In rev-vdW-DF2, all of them were too strong. RPBE's error is mostly that of NH₃ and two alkanes, which it binds too weakly or not at all. In rev-vdW-DF2, 7 differences between them of over 0.2 eV (0.61 on average) were 25% off, and 100% had the right sign. So rev-vdW-DF2 missed our pass mark (0.2 eV and 25%, with differences under 50% off and 85% right in sign). Trends between faces are barely tested. No measured case had a halogen, a precursor or a large ligand, or was on Mo or a compound.", "No measured case had B, Si, P, a bare cluster or a C–C scission, and the error in an energy of formation grows with each atom.", "A random 75 early fragments were searched again, about three times as hard and from another seed. In rev-vdW-DF2 that found a state over 0.1 eV lower (3% of a mean formation energy) in 6 of them, by at most 0.8 eV. The larger ones among them had had about 50 to 65 starts on PET-MAD, where later ones have 112."], "formation_energy_eV": {"reaction": "2 H2O(g) + SiH4(g) → OSiO* + 4 H2(g)", "rev-vdW-DF2": -1.92, "r²SCAN+rVV10": -2.07, "optB88-vdW": -1.99, "RPBE": -0.92, "range": "1.15 eV, 67% of their mean size (0.15 eV without RPBE)", "signs": "agree"}, "in_rev-vdW-DF2": {"bonded": "O to 1 Ru (×2); Si to 3 Ru", "bonds_to_the_slab_Å": {"O1–Ru(s)": [2.07], "Si2–Ru(s)": [2.37, 2.57, 2.57], "O3–Ru(s)": [2.07]}, "own_bonds_Å": {"O1–Si2": 1.64, "Si2–O3": 1.64}, "bader_charge_e": -0.62, "bader_charges_e": {"O1": -1.29, "Si2": 1.96, "O3": -1.29}, "work_function_eV": {"clean": 5.3, "with_it": 5.53}, "d_band_centre_of_the_bonded_atoms_when_clean_eV": -1.46, "largest_move_of_a_slab_atom_Å": 0.08, "wavenumbers_cm-1": "113 147 163 260 309 332 406 784 897", "poses_and_their_eV_above_it_on_the_structures_mesh": [["O to 1 Ru (×2); Si to 3 Ru", 0.0], ["O to 1 Ru (×2); Si to 3 Ru", 0.07]], "structure_Å": "O1 0.00 0.00 2.09; Si2 1.43 0.78 1.91; O3 1.39 2.40 2.09; Ru(s) -0.15 0.05 0.02; Ru(s) 1.27 2.51 0.02; Ru(s) 2.68 0.06 0.03"}, "run_times": ["a search for a fragment's poses with the learned potential PET-MAD (67 atoms): 176 s on 16 vCPUs (AMD EPYC).", "relaxations with a learned potential, and not DFT (67 atoms): 13 s on one shared H100.", "rev-vdW-DF2 relaxation of a slab, 3 runs (64 to 67 atoms): 29 to 199 s each on 16 vCPUs (AMD EPYC, Intel Xeon).", "rev-vdW-DF2 single point on a slab, with a search for lower electronic states, 3 runs (64 to 67 atoms): 16 to 310 s each on 16 vCPUs (AMD EPYC).", "r²SCAN+rVV10 single point on a slab, with a search for lower electronic states, 2 runs (64 to 67 atoms): 130 to 208 s each on 16 vCPUs (AMD EPYC, Intel Xeon).", "optB88-vdW single point on a slab, with a search for lower electronic states, 2 runs (64 to 67 atoms): 32 to 78 s each on 16 vCPUs (AMD EPYC, Intel Xeon).", "RPBE single point on a slab, with a search for lower electronic states, 2 runs (64 to 67 atoms): 24 to 217 s each on 16 vCPUs (AMD EPYC, Intel Xeon).", "rev-vdW-DF2 force constants of an adsorbate by finite differences in the DFT code (67 atoms): 264 s on 16 vCPUs (AMD EPYC)."]}